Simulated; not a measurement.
{"fragment": "MoO2F2", "formula": "MoO2F2", "covered_by": "Si*, 12 in the cell, or 10.7 a nm²", "face": "Mo(110)", "about": "Part of a network of reactions for the thermal atomic layer deposition of Mo on itself. The slab was cut from the crystal at rev-vdW-DF2's lattice (a = 3.149 Å), and is 6.7 Å thick, with its lowest 50% of atoms held. In rev-vdW-DF2's tests of this slab with Cl, CO and an adatom, a finer k-mesh than the energies' moved an energy of adsorption by up to 0.03 eV (1.5%), a wider cell (where the site was the same) by 0.02 eV (0.8%), and more held layers by 0.02 eV (0.9%), where the percentages are of those energies' mean size. ", "method": "Plane-wave PAW DFT in our DFT code. rev-vdW-DF2 made the structures and vibrations, from starts that learned potentials proposed, and r²SCAN+rVV10, optB88-vdW and RPBE are single points on those structures. optB88-vdW is close kin to rev-vdW-DF2, so their agreement shows little. RPBE has no dispersion, so it binds large fragments too weakly, to the slab and to each other. A star marks what is adsorbed. Energies are electronic, with no zero-point energy unless they say so. PET-MAD ran with D3 dispersion. The slab is Mo64, with its lowest 32 atoms held, in a cell of 1.12 nm² by 25 Å, with a dipole correction. Its k-mesh is 2×2 shifted for structures and 3×3 for energies, which are extrapolated from a Gaussian smearing of 0.2 eV. Each energy had a search for lower electronic states. rev-vdW-DF2's also tested for a magnet, and the other methods have spin only where it found one. In a bond or a structure the slab's atoms are marked (s) and the layer's (l), and z is from the slab's highest atom under the layer alone. Atoms count as bonded within 1.22 times the sum of their covalent radii plus 0.1 Å, and hollows of different stacking aren't told apart. Wavenumbers are with the slab held still, so by the reduced mass the stretch of a bond to one of its atoms is too low, by up to about half where that atom is much the lighter. The layer is held still too, so the stretch of a heavy atom's bond to one of its light atoms can be several times too low. The layer serves as the surface. Its atoms stay near their places in the lowest arrangement found in which all touch the slab, and none of the slab's moves by over about 1.8 Å. Each energy is taken against that layer alone. Whatever the equation names is added to the whole layer. Whether such a layer would form, or last at a process's temperature, isn't tested here.", "the_layer_alone_in_rev-vdW-DF2": {"copies_by_their_bonds": {"Si to 4 Mo": 8, "Si to 3 Mo": 4}, "contacts_of_bonding_length_between_copies": {"Si–Si": 12}}, "known_errors": ["Against 9 binding energies of H, O and small molecules on Ru, Rh and Ir, derived from measurements, the mean absolute error was 0.33 eV (29% of the mean size) in rev-vdW-DF2, 0.49 (43%) in r²SCAN+rVV10, 0.33 (29%) in optB88-vdW and 0.29 (25%) in RPBE. In rev-vdW-DF2, all of them were too strong. RPBE's error is mostly that of NH₃ and two alkanes, which it binds too weakly or not at all. In rev-vdW-DF2, 7 differences between them of over 0.2 eV (0.61 on average) were 25% off, and 100% had the right sign. So rev-vdW-DF2 missed our pass mark (0.2 eV and 25%, with differences under 50% off and 85% right in sign). Trends between faces are barely tested. No measured case had a halogen, a precursor or a large ligand, or was on Mo or a compound.", "In all 26 whole reactions that were checked against tabulated enthalpies (of metal halides, carbonyls and RuO₄), all four methods put the way from the gaseous precursor to the film too far uphill, by a mean 1.6 to 1.9 eV a molecule (47% to 57% of the mean size). Their spread doesn't show this error, and how it's shared among the steps is unknown.", "That check is of clean faces. Among spectators only two values were checked, water's binding among O on Ru and CO's barrier to burning among O on Rh (with 0.44 of a layer, against the measured 0.5), and the mean absolute error was 0.18 eV (20% of the mean size) in rev-vdW-DF2, 0.33 (37%) in r²SCAN+rVV10, 0.18 (21%) in optB88-vdW and 0.27 (30%) in RPBE. These are too few for a pass.", "A lower arrangement may exist. A fragment that is no step's reactant has seldom had such a start.", "Of 161 random states and tops on covered faces, a search twice as long from another seed found one lower by over 0.1 eV for 29 (18%), by 1.12 eV at most, and only a higher one for 25. It found one for 1 of the 2 that had none.", "In 14 random cases with no spin in the narrower cells, VASP's r²SCAN+rVV10 gave the saddles' heights over their two ends within 0.008 eV of this program's on average (1.0% of their mean size), and 0.04 eV at worst."], "search": "The learned potential PET-MAD relaxed 112 starts, and then 96 changes to the lowest. The starts brought the free molecule down onto the layer, and as that could bond its centre to the surface, 72 more were docked. Another learned potential relaxed the lowest again, with more starts. DFT relaxed 5 of the proposed structures.", "reaction": "MoO2F2(g) → MoO2F2*", "its_energy_eV": {"covered": {"rev-vdW-DF2": -2.18, "r²SCAN+rVV10": -2.94, "optB88-vdW": -2.27, "RPBE": -1.13, "range": "1.81 eV, 85% of their mean size (0.76 eV without RPBE)", "signs": "agree"}, "clean": {"rev-vdW-DF2": -4.05, "r²SCAN+rVV10": -4.54, "optB88-vdW": -4.08, "RPBE": -2.51}}, "rise_from_the_clean_face_eV": {"rev-vdW-DF2": 1.87, "r²SCAN+rVV10": 1.6, "optB88-vdW": 1.81, "RPBE": 1.38, "range": "0.49 eV, 29% of their mean size (0.27 eV without RPBE)", "signs": "agree"}, "in_rev-vdW-DF2": {"bonded": "Mo to 3 Si; O to 1 Si (×2)", "bonded_on_the_clean_face": "Mo to 4 Mo; O to 3 Mo (×2)", "bonds_to_the_slab_Å": {"Mo1–Si(l)": [2.43, 2.89, 3.12], "O4–Si(l)": [1.64], "O5–Si(l)": [1.65]}, "own_bonds_Å": {"Mo1–F2": 1.91, "Mo1–F3": 1.86, "Mo1–O4": 1.93, "Mo1–O5": 1.95}, "bader_charge_e": -1.91, "bader_charges_e": {"Mo1": 1.97, "F2": -0.63, "F3": -0.57, "O4": -1.34, "O5": -1.34}, "work_function_eV": {"the_layer_alone": 5.19, "with_it": 5.64}, "moment_of_the_cell_μB": 0.68, "structure_Å": "Mo1 0.00 0.00 3.77; F2 -1.55 1.06 4.11; F3 0.86 0.77 5.22; O4 -1.17 -1.50 3.45; O5 1.50 -1.22 3.53; Si(l) 1.94 -1.72 2.03; Si(l) 0.66 1.39 1.90; Si(l) -1.34 -1.65 1.82"}, "doubts": ["Some of these results are doubtful; see the notes after them."], "notes_on_the_results": {"doubts": ["MoO2F2* moves an atom of the slab or the layer by 0.8 Å, so it doesn't simply lie on the face as that was cut.", "In rev-vdW-DF2 1 of 5 starts of MoO2F2* didn't stay as they were. The lowest of those became MoO2F* + F*, 1.00 eV below the given state, which may be short-lived.", "On PET-MAD 37 of 112 starts of MoO2F2* on the clean face broke up, so it may split as it lands. Its state is only the lowest that stayed whole."]}, "run_times": ["a search for a fragment's layers with the learned potential PET-MAD (89 atoms): 1,412 s on 16 vCPUs (AMD EPYC).", "anneals by molecular dynamics, and relaxations with a learned potential, and not DFT (76 atoms): 113 s on one shared H100.", "relaxations with a learned potential, and not DFT, 2 runs (76 to 81 atoms): 1 to 26 s each on one shared H100.", "rev-vdW-DF2 relaxation of a slab in our DFT code, 10 runs (76 to 81 atoms): 47 to 1,134 s each on 16 vCPUs (AMD EPYC, Intel Xeon).", "rev-vdW-DF2 single point on a slab in our DFT code, with a search for lower electronic states, 5 runs (76 to 81 atoms): 22 to 433 s each on 16 vCPUs (AMD EPYC, Intel Xeon).", "a search for a fragment's poses with the learned potential PET-MAD (81 atoms): 1,366 s on 16 vCPUs (Intel Xeon).", "r²SCAN+rVV10 single point on a slab in our DFT code, with a search for lower electronic states, 2 runs (76 to 81 atoms): 166 to 359 s each on 16 vCPUs (AMD EPYC).", "optB88-vdW single point on a slab in our DFT code, with a search for lower electronic states, 2 runs (76 to 81 atoms): 41 to 335 s each on 16 vCPUs (AMD EPYC).", "RPBE single point on a slab in our DFT code, with a search for lower electronic states, 2 runs (76 to 81 atoms): 73 to 209 s each on 16 vCPUs (AMD EPYC, Intel Xeon).", "rev-vdW-DF2 force constants of an adsorbate by finite differences in our DFT code (81 atoms): 1,332 s on 16 vCPUs (Intel Xeon)."]}